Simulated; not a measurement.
{"formula": "ScMo2", "space_group": "P6_3/mmc", "property": "orbital make-up of the electronic states", "method": {"name": "r²SCAN, with Löwdin's projections of the states", "program": "our DFT code", "known_error": "In our tests on 61 crystals, our DFT code and VASP agreed within 0.05 eV on a centre and 1 point on a share nine times in ten, but another choice of orbitals often changes a share by 10 to 60% of itself, and typically moves a centre by 0.1 eV, or by 0.3 for an early metal's d and 0.7 for a metal's p."}, "notes": ["Our DFT code projects the states on free atoms' orbitals, made orthogonal by Löwdin's method, and our own script averages over energy, so counts and shares are approximate.", "A shell's centre is the mean energy of the middle 80% of its filled states, over all its element's atoms, and its marks are the means around their 10% and 90% points. Its count includes its share of the bonds, so a formally empty shell has one too.", "Energies are from the Fermi level, and states are counted down to −17 eV. A shell may have gaps between its marks, so its centre is a mean and needn't be a level. Weight in a distant band can pull a mark far out, and the centre too.", "Densities of states are of both spins, and are converged to about 5%, except beside narrow peaks and in dips. Those at the Fermi level are averaged over about 0.1 eV, so beside a steep edge they take in its tail.", "The rest of the states lies in shells that aren't named, such as most elements' outer s, or in no orbital, as between the atoms. Most metals' empty p shells aren't projected on, so their neighbours' counts and shares take in part of that weight.", "The d shell of Sc is wide enough to take in part of the neighbours' states, so its weight in the filled states and at the Fermi level can be too high."], "caution": "The crystal's structure or ground state is in some doubt; see the notes after the results.", "values": {"filled_shells": {"Sc 3d": {"electrons_per_atom": 1.7, "centre_eV": -1.29, "lower_mark_eV": -3.2, "upper_mark_eV": -0.2}, "Mo 4d": {"electrons_per_atom": 5.3, "centre_eV": -2.01, "lower_mark_eV": -3.6, "upper_mark_eV": -0.5}}, "states_at_the_fermi_level_per_eV_per_atom": 1.07, "mean_states_per_eV_per_atom_in_ranges_from_the_fermi_level": {"−1.5 to 0 eV": 1.2, "−0.3 to 0 eV": 1.19, "0 to 0.3 eV": 0.87, "0 to 1.5 eV": 0.77}, "shares_at_the_fermi_level_percent": {"Mo 4d": 57, "Sc 3d": 29, "the rest": 15}, "states_at_the_fermi_level_per_eV_per_atom_of_its_element": {"Sc 3d": 0.91, "Mo 4d": 0.91}}, "structure": {"cell": {"a": 5.397, "c": 8.605}, "sites": [["Sc", "4f", "1/3", "2/3", 0.0619], ["Mo", "2a", 0, 0, 0], ["Mo", "6h", 0.829, 0.658, 0.25]], "relaxed_in": "r²SCAN", "starting_structure": "a calculated one from the Open Quantum Materials Database"}, "ground_state": {"method": "r²SCAN", "program": "our DFT code", "energy_above_hull_meV_per_atom": 37, "magnetic_order": "none"}, "notes_on_the_results": {"notes": ["Within 1.5 eV of the Fermi level the density of states, per eV and atom and averaged over about 0.1 eV, is highest (1.45) at −0.60 eV. Within 1.5 eV of the Fermi level it is lowest (0.53) at +0.75 eV.", "The remaining notes are on the crystal's structure and ground state.", "Another structure of this formula, one from OQMD in space group Fd-3m, lies 15 meV per atom below the crystal."]}, "run_times": {"this_property": ["Our DFT code, r²SCAN single point with density of states (12 atoms, 256 k-points, 1,568-point k-mesh for the density of states): 19 s on 16 vCPUs (AMD EPYC)."]}}